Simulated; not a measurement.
{"formula": "SrMo3O6(PO4)2", "space_group": "P2_1/m", "property": "magnetic ground state among collinear orders", "method": {"name": "r²SCAN+U (U = 2.7 eV on Mo)", "program": "dft", "known_error": "On oxides and halides with a U in our tests, it told rightly whether a magnet has a net moment or is an antiferromagnet in 158 of 184, missed measured ordered moments by 0.3 μB on average, and gave an order to 10 of 11 that really have none. Its competing phases and elements may have used one too. Put on one zero, their energies agreed within 0.13 meV per atom in nine of ten, but about one magnetic run in fifty ended in another state."}, "notes": ["The moments are spins alone, and a site's is that within a sphere whose radius is about 0.4 of its atom's shortest bond. That holds only a third to three quarters of a 4d or 5d ion's spin.", "A label such as Mo2 counts that element's sites, in the structure's order.", "The gap in r²SCAN+U may be too narrow, but a U on Mo or W can also open a gap in a crystal that is really a metal.", "A U can give moments to a compound with one d electron that really has none, as it does the metal SrVO₃, and VO₂, whose ions really pair."], "caution": "Some of these results are doubtful; see the notes after them.", "structure": {"cell": {"a": 8.36, "b": 6.441, "c": 10.668, "beta": 112.74}, "sites": [["Sr", "2e", 0.0111, 0.25, 0.2471], ["Mo", "2e", 0.3352, 0.25, 0.8766], ["Mo", "2e", 0.748, 0.25, 0.5126], ["Mo", "2e", 0.7613, 0.25, 0.8337], ["P", "2e", 0.3431, 0.25, 0.5612], ["P", "2e", 0.3785, 0.25, 0.1998], ["O", "2e", 0.2742, 0.25, 0.6739], ["O", "2e", 0.4377, 0.25, 0.0805], ["O", "2e", 0.5349, 0.25, 0.3331], ["O", "2e", 0.5412, 0.25, 0.6149], ["O", "2e", 0.5589, 0.25, 0.8848], ["O", "2e", 0.8717, 0.25, 0.7029], ["O", "2e", 0.8944, 0.25, 0.4392], ["O", "2e", 0.9289, 0.25, 0.9854], ["O", "4f", 0.2154, 0.0269, 0.861], ["O", "4f", 0.2594, 0.0637, 0.1921], ["O", "4f", 0.2648, 0.0633, 0.4664]], "relaxed_in": "r²SCAN+U (U = 2.7 eV on Mo)", "starting_structure": "a measured one from the Crystallography Open Database"}, "values": {"magnetic_order": "ferrimagnetic", "kind_of_order_is_decided_in_this_method": true, "net_moment_μB_per_formula_unit": 0.0, "site_moments_μB": {"Mo2": 0.4, "Mo3": -0.4, "O7": -0.07, "O8": 0.07}, "list_of_orders": [{"order": "spins opposed in all of the Mo2–Mo3 pairs at 3.40 Å, half of the Mo2–Mo2 pairs at 5.17 Å, half of the Mo3–Mo3 pairs at 5.29 Å, half of the Mo2–Mo2 pairs at 5.41 Å and 2/5 of the Mo2–Mo3 pairs at 7.28 Å", "energy_meV_per_magnetic_atom": -52}, {"order": "spins opposed in all of the Mo2–Mo3 pairs at 3.40 Å, half of the Mo2–Mo2 pairs at 5.17 Å, half of the Mo3–Mo3 pairs at 5.29 Å, half of the Mo2–Mo2 pairs at 5.41 Å and 1/5 of the Mo2–Mo3 pairs at 7.28 Å", "energy_meV_per_magnetic_atom": -52}, {"order": "spins opposed in all of the Mo2–Mo3 pairs at 3.40 Å, none of the Mo2–Mo2 pairs at 5.17 Å, all of the Mo3–Mo3 pairs at 5.29 Å, none of the Mo2–Mo2 pairs at 5.41 Å and 4/5 of the Mo2–Mo3 pairs at 7.28 Å", "energy_meV_per_magnetic_atom": -52}, {"order": "the ground state's order (spins opposed in all of the Mo2–Mo3 pairs at 3.40 Å, none of the Mo2–Mo2 pairs at 5.17 Å, none of the Mo3–Mo3 pairs at 5.29 Å, none of the Mo2–Mo2 pairs at 5.41 Å and all of the Mo2–Mo3 pairs at 7.28 Å)", "energy_meV_per_magnetic_atom": -51}, {"order": "parallel spins", "energy_meV_per_magnetic_atom": 0}]}, "ground_state": {"method": "r²SCAN+U", "program": "dft", "energy_above_hull_meV_per_atom": 1}, "notes_on_the_results": {"notes": ["By their coarse meshes of k-points, the list's energies can be several meV off.", "Its opposed Mo moments are equal, as in an antiferromagnet, and it counts as ferrimagnetic only because no symmetry relates their sites. Spins are opposed in all of the Mo2–Mo3 pairs at 3.38 Å.", "No state is clearly lower than this one, of those found from 23 collinear starts. The list's distances and energies, per magnetic atom, are from rougher runs with fewer k-points, on the structure relaxed from parallel spins. With the two compared states relaxed and with the full k-points, this state lies 54 meV per magnetic atom below parallel spins. The list leaves out further states, from −52 up. The atoms that count as magnetic here are 2/3 of the Mo.", "The electrons with a U may settle in several states, and this is the lowest that a search found in this cell.", "A U works against bonds between atoms of Mo or W, and favours moments in their place: in our tests with r²SCAN, it removed the pairs of MoO₂'s measured structure, and took the real La₂Mo₂O₇ from 9 to 67 meV per atom above the hull. Here such atoms have moments and lie near enough to bond, so those moments, the structure and any gap may be false, and the crystal may seem more stable than it is."]}}